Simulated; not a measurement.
{"material": "amorphous SiO₂/largely crystalline HfO₂ with an oxide layer of 75% V and 25% Nb", "family": "dipole layers between amorphous silica and largely crystalline hafnia", "design": {"dopant": "V", "codopant": "Nb", "share": 25}, "added_cations_1e14_per_cm2": {"Nb": 1.81, "V": 5.44}, "method": "Learned potentials made this structure. NEP89 quenched the two films, and PET-MAD relaxed them, and then, with every mass set to 25 u, melted the middle of the stack at 5000 K, held it at 3200 K for 4.5 ps, cooled it to 1400 K in 9 ps and then to 100 K, and relaxed it. r²SCAN at 500 eV (PAW, Γ point, dipole correction) then relaxed it for up to 12 steps, towards 0.12 eV/Å. Atoms tagged 0 stayed where the potentials put them, and those tagged 2 moved as one body. The undoped stacks' and crystalline oxides' values were calculated beforehand in the DFT code, with the same PAW files. A threshold shift is the vacuum step of a blank, which is the same stack with a layer of HfO₂, less this stack's.", "check_against_measurements": "This method missed its check: for six elements, differences between mean shifts were 0.32 V off, where 0.25 was allowed and predicting no change gives 0.44. That supports a large change's direction, and not its size. The other quantities are unchecked. No measured shift was compared for Nb. No measured shift was compared for V.", "limits": "There is no silicon channel, gate metal or fixed charge, and the layer was put at the interface by hand. The potentials have no explicit long-range electrostatics. PET-MAD's energies favour large dipoles more than r²SCAN's do, so it probably exaggerates differences between layers. The slab's free faces can set its gap. The melt's height is fixed by an assumed volume for each oxide, which the added thickness mostly repeats.", "note": "This is one small glass. Its step scatters from glass to glass by 0.6 to 1.2 V, depending on the layer, so only the mean of many is a prediction. A state's shares are as the DFT code divides it among the atoms, and another division would give other shares.", "zero_of_the_shifts": "The blank only adds HfO₂ to HfO₂, which should shift nothing, yet its vacuum step lies 0.26 ± 0.05 V from that of the stack with no layer, for an unknown cause. So the zero of these shifts is unsure by about that much, and those from the blank were mostly more negative than the measured ones.", "threshold_shift_of_all_cells_V": {"mean": -0.271, "standard_error": 0.072, "cells": 125, "mean_from_the_stack_with_no_layer": -0.012}, "r2SCAN": {"vacuum_step_hafnia_less_silica_eV": -0.239, "slab_gap_eV": 1.805, "highest_filled_state_shares": {"Si": 0.0, "O": 0.94, "Hf": 0.05, "V": 0.01, "Nb": 0.0}, "lowest_empty_state_shares": {"Si": 0.0, "O": 0.25, "Hf": 0.05, "V": 0.7, "Nb": 0.0}, "threshold_shift_V": -1.18, "largest_force_left_eV_per_angstrom": 0.093, "dopants": {"Nb": {"effective_coordination_number": 4.77, "oxygen_bond_angstrom": 1.932, "share_of_its_oxygens_on_Si": 0.18, "share_of_its_oxygens_on_Hf": 0.64}, "V": {"effective_coordination_number": 3.89, "oxygen_bond_angstrom": 1.729, "share_of_its_oxygens_on_Si": 0.15, "share_of_its_oxygens_on_Hf": 0.69}}, "Si_O_Si_bridges": 43, "oxygens_on_one_Si": 10, "O_O_bonds": 0}, "structure_from_the_learned_potentials": {"cell_angstrom": [10.5, 10.5, 30.0], "elements": "Si O O Si Si Si Si O O Si Si O Si O O O O O O Si O O Si O O O O Si O Si O Si O O O O O O Si O O O Si O Si O Si Si O Si O Si Si O O Si O O O O O O O Si O Si O O O O O O O O O Hf Hf Hf O O O Hf O Hf O Hf O Hf Hf Hf O O O Hf O O Hf Hf O O Hf Hf O O O Hf O O Hf O O Hf O O O O O Hf Hf O O Hf O O Hf O O Hf Hf O O O O O O O O O O O Hf O O O O O O O O O O V V O O O V O O O O O Nb V V O O V O O Nb O", "tags": "0001100000110101011101100110010111110111010011111000110111100100101010101212122222122221221121121121212111221112112121221122122221112112112111221111111111111111111111111111", "positions_angstrom": [[0.76, 0.581, 5.942], [4.452, 4.374, 8.108], [8.65, 3.185, 6.831], [4.264, 5.101, 14.545], [9.592, 5.386, 10.241], [4.683, 7.5, 6.641], [5.706, 1.906, 6.034], [0.191, 9.733, 6.648], [2.17, 0.05, 5.289], [8.631, 1.666, 6.242], [6.077, 7.221, 10.648], [4.476, 7.1, 10.396], [9.533, 9.768, 7.791], [8.406, 4.561, 13.128], [4.379, 6.017, 6.028], [0.001, 4.993, 11.515], [1.183, 1.844, 6.867], [1.625, 1.026, 11.552], [8.06, 5.059, 10.665], [5.669, 10.276, 14.2], [5.341, 3.475, 5.769], [5.763, 0.029, 9.689], [4.448, 3.664, 11.982], [3.704, 10.429, 7.544], [3.813, 7.754, 7.997], [9.907, 0.144, 12.84], [10.036, 6.86, 9.697], [9.352, 4.511, 7.434], [2.787, 3.875, 6.131], [10.029, 4.236, 12.875], [4.206, 8.718, 5.651], [7.235, 4.83, 12.01], [10.274, 9.554, 9.245], [6.091, 3.701, 12.002], [5.547, 9.194, 17.127], [5.653, 1.244, 17.78], [7.197, 1.58, 5.491], [6.347, 8.674, 11.263], [3.215, 4.363, 9.159], [6.472, 6.317, 12.013], [8.646, 0.603, 7.484], [3.89, 4.081, 10.552], [1.56, 3.396, 7.078], [2.054, 3.38, 8.623], [3.2, 7.249, 9.389], [0.382, 4.9, 14.089], [0.359, 8.25, 10.038], [3.206, 1.055, 11.186], [1.967, 8.208, 9.797], [7.62, 7.162, 7.79], [9.89, 1.242, 5.248], [4.726, 0.668, 8.574], [5.554, 10.069, 11.28], [10.362, 2.673, 12.722], [8.622, 8.436, 7.787], [0.632, 1.248, 12.858], [6.96, 6.972, 9.302], [3.622, 1.359, 9.628], [3.877, 4.775, 12.996], [9.582, 4.357, 9.031], [0.354, 4.46, 6.799], [0.165, 8.351, 11.632], [4.675, 0.869, 5.314], [4.265, 4.461, 6.483], [6.789, 0.082, 15.348], [3.661, 10.243, 5.919], [2.504, 5.812, 9.213], [8.454, 5.859, 7.206], [5.827, 5.669, 14.492], [5.608, 1.663, 7.651], [3.917, 2.152, 12.176], [6.298, 7.531, 6.903], [4.944, 4.892, 20.857], [6.554, 1.569, 24.749], [9.881, 2.842, 18.696], [5.116, 1.568, 23.224], [8.313, 3.11, 17.093], [10.372, 5.063, 23.219], [6.229, 10.317, 22.937], [8.999, 5.062, 24.688], [3.703, 6.823, 22.744], [10.366, 1.568, 23.221], [2.202, 6.478, 18.515], [5.114, 8.569, 23.229], [3.701, 10.321, 22.741], [7.702, 10.316, 24.322], [8.961, 3.308, 22.736], [8.802, 6.787, 20.6], [7.704, 6.816, 24.322], [7.705, 3.313, 24.319], [10.258, 10.293, 19.172], [3.355, 6.25, 15.215], [3.743, 8.573, 24.701], [8.69, 3.324, 20.428], [4.194, 3.008, 18.92], [8.954, 6.818, 22.737], [1.222, 10.351, 20.682], [8.616, 10.267, 20.574], [1.302, 8.568, 24.749], [7.664, 5.121, 20.806], [2.452, 6.818, 24.326], [4.953, 3.129, 16.919], [6.238, 3.316, 22.928], [7.799, 1.574, 20.62], [2.348, 5.656, 21.008], [3.438, 3.679, 20.678], [0.988, 3.316, 22.928], [6.56, 5.064, 24.749], [1.293, 2.45, 18.072], [1.729, 3.991, 19.404], [5.521, 10.137, 19.626], [2.454, 3.316, 24.323], [7.386, 3.691, 18.808], [10.253, 6.799, 19.103], [0.981, 6.818, 22.936], [0.001, 8.797, 21.129], [0.979, 10.319, 22.935], [6.163, 5.442, 19.235], [2.45, 10.319, 24.325], [8.995, 8.568, 24.692], [8.583, 1.08, 16.817], [2.518, 0.308, 15.701], [3.745, 1.568, 24.698], [3.71, 3.314, 22.74], [2.263, 7.072, 16.61], [6.23, 6.819, 22.938], [1.308, 5.065, 24.749], [10.366, 8.568, 23.221], [5.121, 5.065, 23.225], [4.826, 8.272, 21.21], [3.134, 1.583, 17.154], [7.818, 8.506, 20.832], [8.951, 10.318, 22.735], [5.29, 4.935, 17.571], [4.494, 1.731, 20.972], [6.555, 8.567, 24.752], [10.421, 1.301, 21.156], [9.747, 8.932, 16.732], [1.302, 1.571, 24.75], [7.904, 9.872, 18.358], [9.149, 6.998, 17.343], [4.048, 3.698, 15.283], [3.748, 5.067, 24.694], [8.995, 1.563, 24.694], [6.11, 0.249, 12.677], [1.468, 1.082, 14.212], [9.894, 3.072, 15.653], [7.625, 7.349, 15.92], [5.649, 8.605, 14.121], [9.077, 5.03, 16.775], [2.184, 1.489, 19.675], [1.272, 5.64, 19.782], [9.679, 10.423, 17.475], [0.502, 8.616, 14.247], [10.25, 5.079, 20.949], [5.003, 7.226, 18.891], [4.583, 8.647, 19.682], [6.711, 3.026, 16.058], [3.048, 9.688, 19.579], [8.436, 7.938, 13.366], [7.724, 6.683, 18.743], [3.931, 10.111, 11.489], [4.19, 1.014, 19.279], [9.941, 8.898, 13.109], [0.142, 4.557, 15.81], [2.449, 8.981, 16.421], [0.682, 0.783, 16.978], [6.622, 10.363, 17.154], [0.41, 6.508, 16.256], [1.492, 4.063, 16.74], [6.884, 7.245, 14.291], [4.228, 0.273, 14.687]]}, "structure_after_r2SCAN": {"cell_angstrom": [10.5, 10.5, 30.0], "elements": "Si O O Si Si Si Si O O Si Si O Si O O O O O O Si O O Si O O O O Si O Si O Si O O O O O O Si O O O Si O Si O Si Si O Si O Si Si O O Si O O O O O O O Si O Si O O O O O O O O O Hf Hf Hf O O O Hf O Hf O Hf O Hf Hf Hf O O O Hf O O Hf Hf O O Hf Hf O O O Hf O O Hf O O Hf O O O O O Hf Hf O O Hf O O Hf O O Hf Hf O O O O O O O O O O O Hf O O O O O O O O O O V V O O O V O O O O O Nb V V O O V O O Nb O", "tags": "0001100000110101011101100110010111110111010011111000110111100100101010101212122222122221221121121121212111221112112121221122122221112112112111221111111111111111111111111111", "positions_angstrom": [[0.76, 0.581, 5.942], [4.452, 4.374, 8.108], [8.65, 3.185, 6.831], [4.323, 5.24, 14.507], [9.617, 5.401, 10.232], [4.683, 7.5, 6.641], [5.706, 1.906, 6.034], [0.191, 9.733, 6.648], [2.17, 0.05, 5.289], [8.631, 1.666, 6.242], [6.081, 7.255, 10.646], [4.479, 7.124, 10.397], [9.533, 9.768, 7.791], [8.456, 4.649, 13.134], [4.379, 6.017, 6.028], [0.042, 5.021, 11.493], [1.183, 1.844, 6.867], [1.658, 1.126, 11.548], [8.092, 5.085, 10.671], [5.784, 10.438, 14.194], [5.341, 3.475, 5.769], [5.764, 0.023, 9.673], [4.485, 3.725, 11.988], [3.704, 10.429, 7.544], [3.813, 7.754, 7.997], [9.981, 0.217, 12.835], [10.054, 6.877, 9.682], [9.352, 4.511, 7.434], [2.787, 3.875, 6.131], [10.08, 4.331, 12.893], [4.206, 8.718, 5.651], [7.272, 4.887, 12.022], [10.273, 9.568, 9.24], [6.128, 3.757, 12.014], [5.834, 9.376, 17.054], [5.78, 1.456, 17.74], [7.197, 1.58, 5.491], [6.339, 8.706, 11.27], [3.219, 4.362, 9.162], [6.503, 6.362, 11.99], [8.646, 0.603, 7.484], [3.915, 4.105, 10.548], [1.56, 3.396, 7.078], [2.054, 3.38, 8.623], [3.204, 7.251, 9.39], [0.431, 5.072, 14.062], [0.373, 8.267, 10.027], [3.241, 1.118, 11.199], [1.975, 8.222, 9.772], [7.62, 7.162, 7.79], [9.89, 1.242, 5.248], [4.726, 0.668, 8.574], [5.572, 10.113, 11.279], [10.417, 2.765, 12.787], [8.622, 8.436, 7.787], [0.69, 1.339, 12.873], [6.965, 6.992, 9.302], [3.649, 1.389, 9.629], [3.921, 4.867, 12.969], [9.582, 4.357, 9.031], [0.354, 4.46, 6.799], [0.208, 8.4, 11.618], [4.675, 0.869, 5.314], [4.265, 4.461, 6.483], [6.93, 0.343, 15.274], [3.661, 10.243, 5.919], [2.509, 5.812, 9.213], [8.454, 5.859, 7.206], [5.882, 5.804, 14.46], [5.608, 1.663, 7.651], [3.959, 2.213, 12.183], [6.298, 7.531, 6.903], [5.08, 5.107, 20.816], [6.696, 1.799, 24.728], [10.019, 3.03, 18.694], [5.258, 1.798, 23.202], [8.456, 3.312, 17.099], [10.514, 5.293, 23.198], [6.37, 10.546, 22.915], [9.141, 5.292, 24.666], [3.844, 7.053, 22.722], [10.508, 1.797, 23.199], [2.334, 6.67, 18.512], [5.256, 8.799, 23.208], [3.842, 10.551, 22.719], [7.843, 10.546, 24.3], [9.102, 3.537, 22.714], [8.935, 7.031, 20.583], [7.846, 7.045, 24.3], [7.847, 3.542, 24.298], [10.421, 10.515, 19.145], [3.418, 6.402, 15.154], [3.885, 8.803, 24.68], [8.816, 3.555, 20.421], [4.308, 3.213, 18.894], [9.096, 7.047, 22.715], [1.372, 10.561, 20.688], [8.771, 10.51, 20.551], [1.444, 8.798, 24.727], [7.794, 5.366, 20.79], [2.593, 7.047, 24.304], [5.099, 3.346, 16.904], [6.379, 3.546, 22.906], [7.933, 1.811, 20.609], [2.488, 5.857, 21.008], [3.586, 3.895, 20.663], [1.13, 3.545, 22.907], [6.702, 5.293, 24.728], [1.43, 2.648, 18.074], [1.87, 4.193, 19.395], [5.641, 10.322, 19.521], [2.595, 3.545, 24.301], [7.524, 3.92, 18.791], [10.39, 7.005, 19.084], [1.122, 7.047, 22.914], [0.136, 9.016, 21.103], [1.12, 10.548, 22.913], [6.298, 5.681, 19.206], [2.591, 10.548, 24.304], [9.137, 8.797, 24.67], [8.71, 1.277, 16.777], [2.644, 0.483, 15.711], [3.886, 1.798, 24.676], [3.852, 3.544, 22.718], [2.416, 7.245, 16.607], [6.371, 7.048, 22.916], [1.45, 5.295, 24.727], [10.507, 8.798, 23.2], [5.262, 5.295, 23.203], [5.019, 8.475, 21.179], [3.259, 1.758, 17.163], [7.966, 8.75, 20.796], [9.093, 10.548, 22.713], [5.399, 5.153, 17.558], [4.649, 1.937, 20.939], [6.697, 8.796, 24.73], [10.566, 1.516, 21.133], [9.848, 9.131, 16.735], [1.444, 1.801, 24.728], [8.065, 10.173, 18.377], [9.304, 7.187, 17.338], [4.148, 3.846, 15.274], [3.89, 5.296, 24.672], [9.136, 1.792, 24.673], [6.168, 0.339, 12.628], [1.557, 1.162, 14.2], [10.034, 3.26, 15.656], [7.76, 7.445, 15.895], [5.767, 8.766, 14.176], [9.248, 5.213, 16.794], [2.316, 1.69, 19.668], [1.409, 5.842, 19.784], [9.823, 10.633, 17.463], [0.557, 8.673, 14.22], [10.394, 5.294, 20.924], [5.109, 7.449, 18.825], [4.701, 8.848, 19.662], [6.864, 3.28, 16.052], [3.17, 9.88, 19.593], [8.488, 8.028, 13.32], [7.86, 6.924, 18.714], [3.952, 10.168, 11.508], [4.325, 1.224, 19.255], [9.995, 8.973, 13.091], [0.283, 4.751, 15.808], [2.582, 9.161, 16.428], [0.816, 0.988, 16.946], [6.815, 10.623, 17.11], [0.565, 6.698, 16.243], [1.639, 4.26, 16.731], [6.959, 7.369, 14.304], [4.346, 0.432, 14.693]]}, "run_times": ["melt and quench of 2 cells with the learned potential PET-MAD, 64 runs (172 atoms): 3,737 to 7,446 s each on 4 vCPUs (AMD EPYC, Intel Xeon).", "r²SCAN relaxation, 128 runs (172 atoms): 113 to 1,363 s each on 16 vCPUs (AMD EPYC, Intel Xeon).", "HSE06 single point, 4 runs (172 atoms): 660 to 1,230 s each on 16 vCPUs (AMD EPYC, Intel Xeon)."]}